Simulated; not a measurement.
{"material": "amorphous SiO₂", "defect": "As in place of O", "method": "These results are calculated by density functional theory, in the hybrid HSE06 unless a key names another functional. The film is modelled by 6 periodic cells, with no surface, which were chosen from 12 for a low energy, a wide gap and few dangling bonds. First the learned potential PET-MAD-S 1.6 quenched them from the melt at about 80 K/ps, with springs to keep hot anions from pairing. r²SCAN then aged each by keeping whichever of over 100 local disturbances lowered it, and r²SCAN+rVV10 relaxed it to zero stress. Plain r²SCAN then relaxed its atoms once more. Each site is a random O atom of a cell. The film only relaxes about the defect, and isn't melted or annealed with it, so an impurity that was there during growth may be bonded otherwise. Our plane-wave PAW DFT code relaxed each charge at fixed volume and spin, first in r²SCAN (500 eV) from distorted starts and from the neighbouring charges' structures, and then in HSE06 (450 eV) from the best of those, at the k-point (¼, ¼, ¼), with Γ too for the band edges. Spin–orbit coupling and zero-point motion are left out. Charged cells have Kumagai and Oba's correction, and vertical levels that of Gake et al., both in our own code, with the film's dielectric constants from perturbation theory in r²SCAN, at Γ in one to three of its cells.", "known_error": "In our tests, mostly on vacancies, H and main-group guests in oxides and nitrides, a site's thermodynamic level in HSE06 moved by 0.05 eV in VASP at the same structures (root mean square), by 0.2 in a cell four times as large, and by 0.2 with 60% more starts, which moved a mean of six sites by 0.1. Most hardly moved, and a few by 1 eV or more. Those starts moved HSE06's vertical levels by 0.4 eV, and formation energies in both HSE06 and r²SCAN by 0.2, apart from two sites in Si₃N₄. Where we compared them, HSE06's gaps of such cells lay from about 1.5 eV under measured ones (SiO₂ and AlN) to about 1 over (Nb₂O₅), so whether a level near an edge is in a real film's gap isn't settled.", "check_against_measurements": "In HSE06, eleven vertical levels in amorphous oxides were 0.9 eV from measured absorption, photoemission and detrapping energies (root mean square), which misses our bar of 0.6, though an absorption also has the attraction that these leave out. The error in a change was 1.2 eV, against 2.1 for predicting none. HSE06's thermodynamic levels in two silicate glasses failed against redox potentials in melts: under 80% of pairs were in order, and changes were worse than predicting none. A melt compensates each charge and these cells don't, and the errors follow the defect's charge, by about 1 eV for each unit.", "warnings": ["Some of these results are doubtful; see the notes after them."], "definitions": "A level is the Fermi level at which two relaxed charges are equal in energy, whatever barrier lies between them. A vertical level keeps the atoms of its first charge, and has no attraction between electron and hole. Each method's edges are its own highest filled and lowest empty levels of the same cell with nothing added. They can be tail states, and they and the film's own traps can lie on the miscoordinated atoms that a fast quench leaves. U is the level at which a charge gains an electron less that at which it loses one. It is given only at sites where every carrier is on or beside the defect, so its mean needn't be the difference of the mean levels. A carrier counts as spread if under about half of it lies in a sphere of 15 atoms' volume. So small a cell can't hold a shallow, hydrogen-like state. A state with no unpaired electron is spin-restricted. Each method has its own state of each charge, which is the lowest that it found, except that one with a spread carrier has to be 0.7 eV lower to count, and one with a carrier trapped elsewhere 0.5 eV. Charges that weren't tried can be lower, as the film itself can trap further carriers. A bond is any contact within 0.45 Å of the covalent radii's sum that no third atom bridges at over 80°. Formation energies have the Fermi level at the method's own valence edge, and exchange atoms with black As and O₂ molecules. They leave out what the glass itself gained, where undoing the defect shows a gain. An atom's spin or share is that in its Voronoi cell.", "charges_tried": ["+1", "0", "−1"], "site": "6 of 6", "place_angstrom": [4.39, 5.68, 4.0], "bonds_of_the_O_that_was_there_in_r2scan": "Si at 1.61, Si at 1.62 Å", "the_host_cells_atoms_by_number_of_bonds_in_r2scan": {"O": {"2": 72}, "Si": {"4": 36}}, "structure_before_relaxing_made_from_the_r2scan_host": {"lattice_angstrom": [[11.895, -0.315, -0.535], [-0.315, 11.763, -0.245], [-0.535, -0.245, 11.568]], "positions_angstrom": {"O1": [7.01, 2.31, 7.44], "O2": [3.79, 7.68, 5.48], "O3": [6.27, 6.72, 5.61], "O4": [5.13, 6.77, 0.76], "O5": [3.93, 9.84, 2.13], "O6": [6.2, 2.15, 0.77], "O7": [4.77, 0.91, 2.58], "O8": [8.99, 0.63, 6.83], "O9": [10.83, 5.07, 5.82], "O10": [11.4, 1.51, 8.77], "O11": [4.18, 3.23, 3.4], "O12": [0.66, 2.2, 5.0], "O13": [10.05, 10.08, 6.47], "O14": [0.04, 6.63, 8.41], "O15": [2.13, 10.5, 0.28], "O16": [8.41, 5.44, 6.81], "O17": [2.08, 1.24, 6.97], "O18": [3.14, 10.77, 6.29], "O19": [2.69, 3.73, 0.5], "O20": [10.22, 3.77, 8.01], "O21": [8.09, 3.7, -0.16], "O22": [11.34, 9.87, 0.41], "O23": [8.19, 1.07, -0.55], "O24": [7.39, 6.51, 1.95], "O25": [7.14, 1.1, 5.07], "O26": [2.71, 5.65, 10.67], "O27": [1.07, 5.8, 0.58], "O28": [11.13, 7.71, 5.82], "O29": [10.66, 0.18, 4.89], "O30": [2.34, 1.82, 2.39], "O31": [10.57, 6.44, 10.13], "O32": [2.72, 7.92, 7.86], "O33": [10.15, 0.17, 10.63], "O34": [3.76, 1.35, 0.21], "O35": [8.92, 3.07, 5.81], "O36": [5.31, 3.92, 5.64], "O37": [3.78, 5.61, 7.1], "O38": [8.96, 4.37, 2.26], "O39": [5.44, 11.28, 0.52], "O40": [9.53, -0.34, 1.28], "O41": [0.64, 4.11, 9.96], "O42": [2.88, 8.02, 0.55], "O43": [6.59, 4.36, 3.34], "O44": [10.07, 8.13, 8.19], "O45": [5.7, 10.63, 5.77], "O46": [10.46, 4.79, 0.2], "O47": [4.04, 7.93, 10.1], "O48": [5.84, 2.22, 9.77], "O49": [2.49, 10.02, 9.41], "O50": [0.55, 3.34, 7.46], "O51": [8.44, 6.0, 4.28], "O52": [2.68, 3.6, 5.96], "O53": [6.37, 9.0, 1.28], "O54": [4.45, 3.1, 7.88], "O55": [3.46, 1.0, 4.77], "O56": [0.42, 8.62, 10.13], "O57": [10.0, 2.28, 0.91], "O58": [5.52, 7.82, 3.32], "O59": [1.1, 1.72, 0.12], "O60": [11.25, 7.17, 1.14], "O61": [8.12, 10.59, 4.76], "O62": [6.15, 10.86, 3.13], "O63": [8.51, 7.96, 6.07], "O64": [1.36, 9.08, 2.39], "O65": [5.13, 0.51, 7.88], "O66": [4.7, 9.65, 8.07], "O67": [0.16, 11.23, 9.79], "O68": [-0.16, 0.5, 3.05], "O69": [0.94, 11.39, 4.85], "O70": [10.65, 9.41, 2.6], "O71": [1.41, 6.48, 6.14], "Si72": [6.69, 2.12, 11.11], "Si73": [2.58, 0.16, 5.86], "Si74": [11.22, 7.31, 8.96], "Si75": [-0.22, 8.99, 2.05], "Si76": [2.59, 9.38, 1.37], "Si77": [11.45, 6.03, 0.0], "Si78": [4.05, 4.07, 6.67], "Si79": [5.48, 10.26, 1.8], "Si80": [9.93, 8.48, 6.62], "Si81": [5.12, 0.99, 1.01], "Si82": [1.14, 10.05, 10.3], "Si83": [6.65, 11.24, 4.6], "Si84": [9.39, 3.79, 0.82], "Si85": [8.01, 1.81, 6.27], "Si86": [10.57, 10.74, 1.59], "Si87": [7.88, 6.53, 5.71], "Si88": [9.61, 0.86, 0.18], "Si89": [4.62, 10.83, 6.95], "Si90": [1.51, 4.69, 11.2], "Si91": [9.32, 11.23, 5.64], "Si92": [5.01, 7.03, 4.63], "Si93": [6.11, 7.49, 1.82], "Si94": [2.91, 6.91, 6.63], "Si95": [7.85, 5.31, 2.94], "Si96": [2.47, 2.16, 0.8], "Si97": [-0.25, 3.35, 8.85], "Si98": [0.13, 0.71, 4.62], "Si99": [1.46, 2.62, 6.36], "Si100": [9.59, 4.33, 6.61], "Si101": [5.17, 4.27, 4.07], "Si102": [5.61, 2.02, 8.21], "Si103": [-0.3, 0.79, 10.53], "Si104": [3.52, 8.88, 8.88], "Si105": [3.64, 1.73, 3.36], "Si106": [3.45, 6.96, 11.27], "Si107": [-0.07, 6.61, 6.78], "As108": [4.39, 5.68, 4.0]}}, "gap_in_hse06_ev": 7.48, "gap_in_r2scan_ev": 6.37, "levels": [{"charges": "+1/0", "above_valence_edge_in_hse06_ev": 3.22, "below_conduction_edge_in_hse06_ev": 4.26, "above_valence_edge_in_r2scan_ev": 2.32}, {"charges": "0/−1", "above_valence_edge_in_hse06_ev": 5.04, "below_conduction_edge_in_hse06_ev": 2.44, "above_valence_edge_in_r2scan_ev": 4.17}], "vertical_levels": [{"from_charge": "+1", "to_charge": "0", "above_valence_edge_in_hse06_ev": 5.42, "below_conduction_edge_in_hse06_ev": 2.06}, {"from_charge": "0", "to_charge": "+1", "above_valence_edge_in_hse06_ev": 1.21, "below_conduction_edge_in_hse06_ev": 6.28}, {"from_charge": "0", "to_charge": "−1", "above_valence_edge_in_hse06_ev": 6.01, "below_conduction_edge_in_hse06_ev": 1.48}, {"from_charge": "−1", "to_charge": "0", "above_valence_edge_in_hse06_ev": 4.07, "below_conduction_edge_in_hse06_ev": 3.42}], "u_by_charge_in_hse06_ev": {"0": 1.82}, "states_in_hse06": [{"charge": "+1", "unpaired_electrons": 2, "carriers": "on or beside the defect", "lowest_of_the_charges_tried_at_fermi_levels": "below 3.22 eV", "formation_energy_in_r2scan_ev": 4.22, "correction_included_in_hse06_ev": 0.54, "bonds_of_the_added_As": "Si at 2.34 Å", "atoms_with_most_spin": [{"atom": "As108", "spin": 1.61}], "other_minima": [{"uncorrected_energy_over_this_in_hse06_ev": 0.59, "unpaired_electrons": 0}], "unpaired_electrons_tried_in_either_method": [0, 2], "starts": {"HSE06": 2, "r²SCAN": 16}, "largest_force_ev_per_angstrom": 0.027, "relaxed_positions_of_atoms_that_moved_over_0.15_angstrom": {"O1": [7.23, 2.28, 7.45], "O2": [3.83, 7.51, 5.63], "O3": [6.42, 6.9, 5.98], "O5": [3.8, 9.85, 2.36], "O6": [6.15, 2.0, 0.51], "O7": [4.9, 1.02, 2.51], "O8": [9.17, 0.64, 6.78], "O11": [4.45, 2.86, 4.17], "O12": [0.75, 2.11, 4.87], "O13": [10.19, 10.11, 6.35], "O15": [2.08, 10.47, 0.42], "O17": [2.28, 1.3, 6.82], "O19": [2.75, 3.72, 0.3], "O23": [8.21, 1.11, -0.74], "O27": [0.95, 5.68, 0.37], "O28": [11.31, 7.76, 5.84], "O29": [10.59, 0.19, 4.68], "O30": [2.58, 2.12, 2.42], "O32": [2.75, 8.06, 7.97], "O36": [4.8, 5.09, 5.2], "O37": [3.66, 5.64, 7.42], "O38": [8.8, 4.27, 2.27], "O39": [5.35, 11.11, 0.62], "O41": [0.84, 4.11, 9.7], "O43": [6.29, 4.43, 3.1], "O48": [5.81, 2.43, 9.59], "O49": [2.51, 10.07, 9.59], "O50": [0.46, 3.15, 7.3], "O51": [8.18, 5.78, 4.37], "O52": [2.59, 3.75, 5.92], "O53": [6.19, 8.88, 1.7], "O54": [4.83, 3.25, 7.28], "O55": [3.37, 0.55, 4.53], "O58": [5.37, 7.09, 3.49], "O62": [6.04, 10.89, 3.28], "O63": [8.73, 7.91, 5.93], "O65": [5.12, 0.66, 7.81], "O66": [4.72, 9.81, 8.23], "O68": [-0.06, 0.36, 2.97], "O69": [0.82, 11.29, 5.0], "Si72": [6.65, 2.13, 10.92], "Si76": [2.52, 9.35, 1.5], "Si78": [3.95, 4.33, 6.53], "Si79": [5.34, 10.22, 2.0], "Si80": [10.08, 8.53, 6.56], "Si85": [8.18, 1.8, 6.25], "Si90": [1.53, 4.69, 11.03], "Si92": [5.14, 6.8, 5.05], "Si93": [6.03, 7.31, 1.97], "Si94": [2.89, 6.96, 6.85], "Si95": [7.71, 5.23, 2.93], "Si101": [4.78, 4.33, 3.61], "Si102": [5.74, 2.12, 8.02], "Si104": [3.55, 8.99, 9.03], "Si105": [3.75, 1.62, 3.42], "As108": [2.85, 5.35, 2.79]}}, {"charge": "0", "unpaired_electrons": 1, "carriers": "on or beside the defect", "lowest_of_the_charges_tried_at_fermi_levels": "above 3.22 eV and below 5.04 eV", "formation_energy_in_r2scan_ev": 6.53, "bonds_of_the_added_As": "Si at 2.29, Si at 2.36 Å", "atoms_with_most_spin": [{"atom": "As108", "spin": 0.79}], "unpaired_electrons_tried_in_either_method": [1], "starts": {"HSE06": 1, "r²SCAN": 11}, "largest_force_ev_per_angstrom": 0.022, "relaxed_positions_of_atoms_that_moved_over_0.15_angstrom": {"O5": [3.97, 9.64, 2.13], "O6": [6.06, 1.98, 0.74], "O7": [4.43, 0.5, 2.36], "O11": [4.9, 2.57, 3.62], "O19": [2.77, 3.79, 0.34], "O21": [7.99, 3.62, -0.01], "O30": [2.55, 2.19, 2.42], "O34": [3.64, 1.33, 0.09], "O36": [5.26, 4.08, 5.64], "O39": [5.36, 11.13, 0.39], "O41": [0.7, 4.17, 9.82], "O55": [3.31, 0.79, 4.67], "O59": [1.05, 1.84, 0.28], "O67": [0.23, 11.33, 9.92], "O68": [-0.04, 0.38, 3.06], "O69": [0.82, 11.27, 5.01], "Si81": [4.96, 0.8, 0.87], "Si101": [5.22, 4.08, 4.01], "Si105": [3.72, 1.54, 3.33], "As108": [3.53, 5.49, 3.4]}}, {"charge": "−1", "unpaired_electrons": 0, "lowest_of_the_charges_tried_at_fermi_levels": "above 5.04 eV", "formation_energy_in_r2scan_ev": 10.7, "correction_included_in_hse06_ev": 0.27, "bonds_of_the_added_As": "Si at 2.21, Si at 2.26 Å", "unpaired_electrons_tried_in_either_method": [0], "starts": {"HSE06": 1, "r²SCAN": 6}, "largest_force_ev_per_angstrom": 0.029, "relaxed_positions_of_atoms_that_moved_over_0.15_angstrom": {"O5": [3.97, 9.64, 2.12], "O6": [6.06, 1.97, 0.76], "O7": [4.42, 0.5, 2.39], "O10": [11.37, 1.58, 8.93], "O11": [4.92, 2.61, 3.59], "O19": [2.76, 3.77, 0.31], "O21": [8.0, 3.61, 0.0], "O30": [2.54, 2.19, 2.43], "O34": [3.64, 1.32, 0.11], "O39": [5.37, 11.13, 0.42], "O41": [0.71, 4.18, 9.81], "O43": [6.73, 4.38, 3.48], "O50": [0.44, 3.18, 7.41], "O55": [3.33, 0.85, 4.71], "O59": [1.05, 1.82, 0.3], "O67": [0.22, 11.34, 9.92], "O68": [-0.05, 0.38, 3.05], "O69": [0.86, 11.26, 4.96], "Si81": [4.96, 0.8, 0.9], "Si92": [4.91, 6.94, 4.55], "Si103": [-0.29, 0.86, 10.67], "Si105": [3.74, 1.59, 3.35], "As108": [3.56, 5.5, 3.45]}}], "notes_on_the_results": {"warnings": ["HSE06 often shares a hole between two O in silica, as at five of our six sites of Al there, where spin resonance finds it on one."]}}